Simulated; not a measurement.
{"formula": "Ni5Si3", "space_group": "I4cm", "property": "orbital make-up of the electronic states", "method": {"name": "r²SCAN, with Löwdin's projections of the states", "program": "our DFT code", "known_error": "In our tests on 61 crystals, our DFT code and VASP agreed within 0.05 eV on a centre and 1 point on a share nine times in ten, but another choice of orbitals often changes a share by 10 to 60% of itself, and typically moves a centre by 0.1 eV, or by 0.3 for an early metal's d and 0.7 for a metal's p."}, "notes": ["Our DFT code projects the states on free atoms' orbitals, made orthogonal by Löwdin's method, and our own script averages over energy, so counts and shares are approximate.", "A shell's centre is the mean energy of the middle 80% of its filled states, over all its element's atoms, and its marks are the means around their 10% and 90% points. Its count includes its share of the bonds, so a formally empty shell has one too.", "Energies are from the Fermi level, and states are counted down to −12 eV, or −17 for Si 3p. A shell may have gaps between its marks, so its centre is a mean and needn't be a level. Weight in a distant band can pull a mark far out, and the centre too.", "Densities of states are of both spins, and are converged to about 5%, except beside narrow peaks and in dips. Those at the Fermi level are averaged over about 0.1 eV, so beside a steep edge they take in its tail.", "The rest of the states lies in shells that aren't named, such as most elements' outer s, or in no orbital, as between the atoms. Most metals' empty p shells aren't projected on, so their neighbours' counts and shares take in part of that weight."], "caution": "The crystal's structure or ground state is in some doubt; see the notes after the results.", "structure": {"cell": {"a": 8.476, "c": 5.04}, "sites": [["Ni", "4b", 0.5, 0, 0], ["Ni", "16d", 0.0721, 0.2137, 0.156], ["Si", "4a", 0, 0, 0.4096], ["Si", "8c", 0.1631, 0.6631, 0.2598]], "relaxed_in": "r²SCAN", "starting_structure": "a calculated one from the Alexandria database"}, "values": {"filled_shells": {"Ni 3d": {"electrons_per_atom": 8.9, "centre_eV": -2.59, "lower_mark_eV": -4.6, "upper_mark_eV": -1.2}, "Si 3p": {"electrons_per_atom": 3.1, "centre_eV": -4.94, "lower_mark_eV": -8.5, "upper_mark_eV": -1.8}}, "states_at_the_fermi_level_per_eV_per_atom": 0.28, "mean_states_per_eV_per_atom_in_ranges_from_the_fermi_level": {"−1.5 to 0 eV": 0.76, "−0.3 to 0 eV": 0.32, "0 to 0.3 eV": 0.28, "0 to 1.5 eV": 0.32}, "shares_at_the_fermi_level_percent": {"Ni 3d": 61, "Si 3p": 25, "the rest": 14}, "states_at_the_fermi_level_per_eV_per_atom_of_its_element": {"Ni 3d": 0.27, "Si 3p": 0.19}}, "ground_state": {"method": "r²SCAN", "program": "our DFT code", "energy_above_hull_meV_per_atom": 53, "magnetic_order": "none"}, "notes_on_the_results": {"notes": ["Within 1.5 eV of the Fermi level the density of states, per eV and atom and averaged over about 0.1 eV, is highest (1.68) at −1.40 eV. Within 1.5 eV of the Fermi level it is lowest (0.25) at +0.95 eV.", "The remaining notes are on the crystal's structure and ground state.", "Another structure of this formula, one built by analogy with a form of Ni₅Ge₃, in space group C2/c, lies 25 meV per atom below the crystal."]}, "run_times": {"this_property": ["Our DFT code, r²SCAN single point with density of states (16 atoms, 8×8×8 k-mesh, 15×15×15 k-mesh for the density of states): 78 s on 16 vCPUs (AMD EPYC)."]}}